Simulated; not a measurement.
{"formula": "Y4SiSb2", "space_group": "I-42d", "property": "Mössbauer parameters", "of": {"nucleus": "121Sb"}, "method": {"name": "r²SCAN+rVV10", "program": "dft", "known_error": "These runs use the DFT code's usual PAW data, as the ground state did."}, "notes": ["The parameters are for atoms at rest. Velocities are for the γ ray of 37.13 keV. The coupling is eQVzz, for the ground level's tabulated quadrupole moment Q of −543 mb (Stone, IAEA, INDC(NDS)-0833, 2021).", "The hyperfine field rests on the calculated magnetic order, leaves out its orbital and dipolar parts, and isn't given as a value. At Sb in Pd₂MnSb it was 15% too large (Phys. Rev. C 13, OSTI 7362589).", "Spin–orbit coupling is left out, which can move the gradients at and beside Sb. In our tests it moved some heavy elements' by next to nothing, and Bi's in Bi₂Se₃ by over half.", "The gradients are those of the magnetic state, whose order, uneven filling of the orbitals or slight distortion can give a site a gradient or an asymmetry that the structure's symmetry forbids.", "Where the asymmetry is near 1, the signs and Vzz's axis say little."], "caution": "The crystal's structure or ground state is in some doubt; see the notes after the results.", "structure": {"cell": {"a": 8.963, "c": 9.242}, "sites": [["Y", "16e", 0.0695, 0.1909, 0.2966], ["Si", "4a", 0, 0, 0], ["Sb", "8d", 0.3847, 0.25, 0.125]], "relaxed_in": "r²SCAN+rVV10", "starting_structure": "a guess, made by putting other elements into a known structure and scaling its cell"}, "values": {"sites": {"Sb": {"isomer_shift_mm_per_s": 1.62, "quadrupole_coupling_mm_per_s": -3.75, "Vzz_1e21_V_per_m2": 8.56, "asymmetry": 0.84, "Vzz_axis": "at right angles to c", "contact_hyperfine_field_T": null}}}, "ground_state": {"method": "r²SCAN+rVV10", "program": "dft", "energy_above_hull_meV_per_atom": 44, "magnetic_order": "ferromagnetic"}, "notes_on_the_results": {"notes": ["At Sb the calculation gives a contact hyperfine field of −6.5 T, counted as positive along the crystal's net spin moment.", "By Löwdin's projections in the DFT code, Sb's valence shell holds 1.49 s and 3.92 p electrons, of which the p orbital along the axis of Vzz holds 1.28 electrons, and the two across it 1.32 each on average. These counts move charge from anions to cations, so they compare only between sites with like neighbours, and to about 0.03 electron. In our tests an imbalance of under 0.2 electron followed the gradient poorly. In a few test crystals an s electron was worth about −19 mm/s of shift, and a p electron +1.", "The isomer shift is against InSb, from the density at the nucleus by a straight line that is fitted to the measured shifts of 16 sites. How well it ranks similar crystals hasn't been tested.", "The remaining notes are on the crystal's structure and ground state.", "DFT often gives a metal weak moments that the real one lacks, so this one's may not be real."]}, "run_times": {"this_property": ["r²SCAN+rVV10 single point with electric field gradients (14 atoms, 8×8×8 k-mesh, spin-polarised): 4.0 min on 4 vCPUs (Intel Xeon).", "r²SCAN+rVV10 single point with electric field gradients on a coarser k-mesh as a check (14 atoms, 256 k-points, spin-polarised): 5.2 min on 4 vCPUs (Intel Xeon).", "r²SCAN+rVV10 single point (14 atoms, 256 k-points, spin-polarised): 85 s on 16 vCPUs (AMD EPYC).", "Together these used 59 vCPU-minutes."]}}